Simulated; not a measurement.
{"formula": "K2Ag4Se3", "space_group": "C2/m", "property": "spin–orbit splittings at the band edges", "method": {"name": "r²SCAN with spin–orbit coupling", "program": "dft", "known_error": "In our tests on 11 semiconductors with no atom heavier than tellurium, r²SCAN's split-off energies were typically 5% under the measured ones (in Carrier and Wei, arXiv:cond-mat/0403409), while its gaps are usually too narrow, and its spin splittings have had only one test against measurement (Sakano et al., arXiv:1205.3005)."}, "notes": ["The bands, and so the gap, were made self-consistent with spin–orbit coupling, with no atom moved.", "The crystal has an inversion, which with time reversal keeps every level twofold, so no band's spins are split.", "The remaining notes are on the crystal's structure and ground state.", "r²SCAN puts Cu's and Ag's filled d levels too high, so such a compound's gap is typically 0.6 to 1.1 eV too narrow, and can close."], "structure": {"cell": {"a": 18.041, "b": 4.433, "c": 11.891, "beta": 108.21}, "sites": [["K", "4i", 0.1641, 0, 0.3384], ["K", "4i", 0.3142, 0, 0.1577], ["Ag", "4i", 0.084, 0, 0.5799], ["Ag", "4i", 0.0879, 0, 0.0167], ["Ag", "4i", 0.4812, 0, 0.8709], ["Ag", "4i", 0.4908, 0, 0.6223], ["Se", "4i", 0.0338, 0, 0.7769], ["Se", "4i", 0.3372, 0, 0.8839], ["Se", "4i", 0.3537, 0, 0.4592]], "relaxed_in": "r²SCAN", "starting_structure": "a measured one from the Crystallography Open Database"}, "values": {"r²SCAN_gap_without_the_coupling_eV": 0.23, "r²SCAN_gap_with_the_coupling_eV": 0.22, "valence_top_at": "Γ", "conduction_bottom_at": "Γ", "valence_spin_splitting_meV": 0, "valence_spin_splitting_coefficient_α_eV_Å": 0, "conduction_spin_splitting_meV": 0, "conduction_spin_splitting_coefficient_α_eV_Å": 0}, "ground_state": {"method": "r²SCAN", "program": "dft", "energy_above_hull_meV_per_atom": 0, "magnetic_order": "none"}, "notes_on_the_results": {"notes": ["Without the coupling, neither edge is a threefold level that lies clear of the other bands, so no split-off energy is given."]}, "run_times": {"this_property": ["r²SCAN+SOC single point with band energies (18 atoms, 36 k-points, with a search for the band edges over many further k-points): 28 s on 16 vCPUs (AMD EPYC)."]}}